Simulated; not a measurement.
{"formula": "Mg2InSbN4", "space_group": "Pmn2_1", "property": "doping limits", "method": {"name": "r²SCAN supercells of the charged native defects, at one k-point, corrected for their size, and set against HSE06's band edges", "program": "VASP 6.6.1, with our DFT code for the band edges and the permittivity, and pydefect 0.10.1 for the correction", "known_error": "Where two crystals' limits differed by 0.75 eV or more, the one with the lower value had reached the higher measured carrier density in 26 of 26 p-type pairs, mostly against three oxides, and 36 of 47 n-type ones, and in wide gaps the limits can be too hopeful by 0.7 eV or more."}, "notes": ["The limits are from vacancies of Mg, In, Sb and N; interstitial Mg, In, Sb and N; the antisites N on Mg, N on In, Mg on N, Sb on Mg, Sb on In, In on N, In on Mg, Mg on Sb, Mg on In and In on Sb. Net charges are in brackets, with any spin. With its electrons paired, each is taken at its usual charges, or, if it has none, at growing charges of both signs, up to one that is too great for it, and beyond 4 only as far as its ions' full charges lead. Unpaired electrons are tried where one of those states has a level for them. A listed state needn't be the defect's stable one anywhere in the gap, and at a high charge may include carriers that the host traps beside it. The supercell has 64 atoms, and its images lie 10.6 Å apart. There, at one mean-value k-point, away from Γ, VASP relaxed 168 defect structures with PBEsol, and then, with r²SCAN, each defect's best at each charge that it held. A relaxation stops, often at its first step in the second functional, once it is predicted to gain under 4 meV more in the first or 8 meV in the second, and that gain is counted. One that runs out of steps may have up to 50 meV left. The size correction (after Kumagai and Oba) uses a static permittivity of 8.4 to 10.4 by axis.", "A limit is the Fermi level at which the first of these native defects costs nothing, and says nothing of whether a dopant dissolves or is shallow.", "The remaining notes are on the crystal's structure and ground state.", "The gap in r²SCAN is typically 20 to 30% too narrow, by our tests."], "structure": {"cell": {"a": 6.831, "b": 5.943, "c": 5.486}, "sites": [["Mg", "4b", 0.2492, 0.167, 0], ["In", "2a", 0, 0.3351, 0.4989], ["Sb", "2a", 0, 0.6701, 0.9952], ["N", "2a", 0, 0.349, 0.1022], ["N", "2a", 0, 0.6779, 0.632], ["N", "4b", 0.2355, 0.8337, 0.1177]], "relaxed_in": "r²SCAN", "starting_structure": "a calculated one from the Alexandria database"}, "values": {"host_band_gap_eV": 2.24, "p_type_limit_above_valence_band_eV": 1.26, "n_type_limit_below_conduction_band_eV": -0.03, "growth_for_these_limits": "the one that needs the least gas"}, "ground_state": {"method": "r²SCAN", "program": "our DFT code", "energy_above_hull_meV_per_atom": 7, "magnetic_order": "none"}, "notes_on_the_results": {"notes": ["Aligned by the mean electrostatic potential, HSE06's valence-band top lies 0.54 eV below r²SCAN's, and its conduction-band bottom 0.16 eV above r²SCAN's, whose gap is 1.55 eV with the supercell's settings. These values leave out spin–orbit coupling, which hardly changes the ground state's gap. The chemical potentials are bounded by the crystal's competing phases, calculated in our DFT code with r²SCAN at 0 K, and by N₂ at 1000 K and 1 bar, with free energies from CODATA and the NIST-JANAF tables. Any lower form of its own formula is ignored. These energies put the crystal 1 meV per atom above its competing phases of other formulas, which is within the functional's error, so it is taken as level with them, which narrows the chemical potentials' range or fixes them.", "p-type limit: 1.26 eV, counted from the valence-band top into the gap. With the Fermi level there, In on Mg (+) costs nothing. This is with chemical potentials, counted from the elements at 0 K, of −1.54 eV for Mg, −0.39 eV for In, −0.11 eV for Sb and 0.00 eV for N, in equilibrium with solid InSb from the Materials Project, solid Mg₃N₂ from the Materials Project and solid Mg₂SbN₃ from the Materials Project. By these energies the crystal can't form from N₂ at 1000 K and 1 bar (−1.03 eV for N), so the growth that needs the least of that gas is taken, whether or not it is the best. For p-type doping it is usually the worst.", "In that growth, with the Fermi level at the valence-band top, the formation energies, in the order in which the donors would pin it, are −1.26 eV for In on Mg (+), −2.22 eV for Sb on In (2+), −2.28 eV for Sb on Mg (3+), −0.45 eV for the N vacancy (+), −0.79 eV for interstitial Mg (2+), −0.71 eV for the N vacancy (2+, spin 1/2), −0.68 eV for Sb on Mg (2+, spin 1/2), −1.20 eV for In on N (4+), −0.89 eV for Mg on N (3+), −0.54 eV for the N vacancy (3+), −0.71 eV for Mg on N (4+, spin 1/2), −0.37 eV for In on N (3+, spin 1/2), −0.07 eV for Sb on In (+, spin 1/2), 0.04 eV for Mg on N (5+), 0.73 eV for interstitial In (3+), 0.74 eV for interstitial N (3+), 1.28 eV for interstitial Sb (5+), 1.72 eV for In on N (5+, spin 1/2), 1.44 eV for interstitial Sb (4+, spin 1/2), 2.42 eV for In on N (6+), 0.88 eV for interstitial N (2+, spin 1/2), 1.02 eV for In on N (2+), 1.04 eV for Mg on N (2+, spin 1/2), 1.69 eV for interstitial Sb (3+), 3.50 eV for N on Mg (4+, spin 1/2), 3.20 eV for N on In (3+, spin 1/2), 3.43 eV for N on Mg (3+), 2.69 eV for interstitial In (2+, spin 1/2), 1.61 eV for Sb on Mg (+), 1.65 eV for interstitial N (+, spin 1), 3.67 eV for N on In (2+), 4.08 eV for N on Mg (2+, spin 1/2), 3.24 eV for Mg on N (+), 4.77 eV for N on Mg (+), 4.98 eV for interstitial In (+) and 4.99 eV for N on In (+, spin 1/2). Where a defect costs more at a greater charge, by these energies it never takes that charge with the Fermi level in the gap. In on Mg (+) has 4 N at 2.13 to 2.16 Å, where Mg had 4 N at 2.09 Å.", "n-type limit: −0.03 eV, counted from the conduction-band bottom into the gap, and so inside the band. Only with the Fermi level there would Mg on In (−) cost nothing. By HSE06's edges that is too near the edge to tell whether n-type doping is hindered. This is with chemical potentials, counted from the elements at 0 K, of −1.54 eV for Mg, −0.20 eV for In, −0.30 eV for Sb and 0.00 eV for N, in equilibrium with solid InSb from the Materials Project, solid Mg₃N₂ from the Materials Project and solid InN from the Materials Project. By these energies the crystal can't form from N₂ at 1000 K and 1 bar (−1.03 eV for N), so the growth that needs the least of that gas is taken, whether or not it is the best. For p-type doping it is usually the worst.", "In that growth, with the Fermi level at the conduction-band bottom, the formation energies, in the order in which the acceptors would pin it, are 0.03 eV for Mg on In (−), 1.52 eV for In on Sb (2−), 3.37 eV for Mg on Sb (3−), 3.18 eV for Mg on Sb (2−, spin 1/2), 5.41 eV for the In vacancy (3−), 2.15 eV for In on Sb (−, spin 1/2), 4.34 eV for the Mg vacancy (2−), 6.94 eV for interstitial N (3−), 11.58 eV for the Sb vacancy (5−), 9.77 eV for the Sb vacancy (4−, spin 1/2), 2.52 eV for the N vacancy (−), 5.34 eV for the In vacancy (2−, spin 1/2), 5.43 eV for N on In (2−), 8.24 eV for N on Mg (3−), 5.82 eV for interstitial N (2−, spin 1/2), 9.76 eV for Mg on N (3−), 6.55 eV for N on Mg (2−, spin 1/2), 3.79 eV for interstitial N (−), 7.99 eV for In on N (2−), 4.80 eV for the Mg vacancy (−, spin 1/2), 5.53 eV for N on Mg (−), 5.74 eV for N on In (−, spin 1/2) and 6.74 eV for In on N (−, spin 1/2). Where a defect costs more at a greater charge, by these energies it never takes that charge with the Fermi level in the gap. Mg on In (−) has 4 N at 2.11 Å, where In had 4 N at 2.17 Å.", "N on In (4+) is left out, since it doesn't hold that charge here, and takes electrons from the valence band or from distant atoms. The N vacancy (3−), the N vacancy (2−), N on Mg (5−), N on Mg (4−), N on In (4−), N on In (3−), Mg on N (−), Mg on N (2−), In on N (4−), In on N (3−), In on Mg (−), In on Sb (4−) and In on Sb (3−) are left out, since each doesn't hold that charge here, and gives electrons to the conduction band or to distant atoms. Whether a defect holds a charge was tested only in PBEsol or r²SCAN, so a state that is left out might be held with the Fermi level between r²SCAN's band edge and HSE06's. The n-type limit lies beyond r²SCAN's own band edge, so such a state could pin the Fermi level sooner. A hole or an electron in a wide orbital that is made of a band's own states is taken to move with that band's edge from r²SCAN to HSE06. The formation energies above include that change, which is 0.31 eV for interstitial In (+), 0.16 eV for interstitial In (2+, spin 1/2), 0.31 eV for Sb on Mg (+), 0.16 eV for Sb on In (+, spin 1/2), 0.54 eV for In on N (5+, spin 1/2), 0.31 eV for N on Mg (3−), 0.31 eV for Mg on N (3−), 0.31 eV for In on N (2−) and 0.16 eV for In on N (−, spin 1/2)."]}, "run_times": {"this_property": ["Our DFT code, r²SCAN single point (16 atoms, 48 k-points): 11 s on 4 vCPUs (AMD EPYC).", "Our DFT code, HSE06 single point (16 atoms, 54 k-points): 61 s on 16 vCPUs (AMD EPYC).", "Our DFT code, r²SCAN single point with band energies (16 atoms, 108 k-points, bands at 4 k-points): 18 s on 4 vCPUs (AMD EPYC).", "Our DFT code, r²SCAN DFPT Γ-point phonons, permittivity and Born charges with their ground state (16 atoms, 72 k-points, 336-point k-mesh for the density and further k-points of its own for the field's response): 2.9 min on 16 vCPUs (AMD EPYC).", "pydefect, finite-size charge corrections, 229 runs: 2 to 4 s each on 4 vCPUs, summing to 10 min.", "Its runs, timed or not, include those on the perfect crystal, and any on an element, but not those behind its hull of competing phases."]}}